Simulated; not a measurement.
{"compound": "Ti(C15H39N4Si3)(NHtBu)", "formula": "C19H49N5Si3Ti", "g_per_mol": 479.8, "ligands_with_charges_guessed_from_their_bond_lengths": {"C15H39N4Si3": "C[Si](C)(C)[N-]CCN(CC[N-][Si](C)(C)C)CC[N-][Si](C)(C)C, bound by 4 N in the start", "NHtBu": "CC(C)(C)[NH-], bound by 1 N in the start"}, "crystal": "This packing is hypothetical. The start is the measured structure of Zr(C15H39N4Si3)(NHtBu) (at 125 K, Roering et al., 2009, doi:10.1021/om8008684; COD 4068469), with its Zr replaced by Ti. A real crystal of the compound, if there is one, may pack or join in another way, which would probably make it less volatile. Some of its sites were disordered, and only one of each was kept. As it's used here, it's in Cc and is made of molecules, with 2 C19H49N5Si3Ti in a primitive cell.", "method": "Plane-wave PAW DFT in VASP 6.6.1, at 520 eV, without spin–orbit coupling. rev-vdW-DF2 relaxed the crystal, with its cell and in its starting symmetry unless a mode at Γ proved clearly unstable, and the free molecule. r²SCAN-D4, r²SCAN+rVV10 and, in all but the dearest crystals, PBE0-D4 are single points on those structures. The compound is taken to stay this crystal and to evaporate whole: melting, other crystal forms, the loss of a ligand and decomposition weren't calculated, so a value doesn't show that it can be sublimed. Each molecule is in a cube that keeps it over 9 Å from its images, with a dipole correction. The crystal's k-mesh is 2×2×2 for its energies, in a primitive cell of 11.6×11.7×11.7 Å, and repeats over at least 10.5 Å for its relaxation. PBE0's exact exchange is cut off at 7 Å in both phases. No larger or smaller molecule was tried in the vapour. Every method shares rev-vdW-DF2's harmonic vibrations. The crystal has no thermal expansion or disorder, which overstates the entropy of sublimation and the pressure. The gas is ideal, with one conformer and any mirror image. Above its melting point the real pressure is the liquid's, which is lower. The vibrations come from finite differences, of 0.007 Å in the gas and 0.007 Å in the crystal, in a cell of 154 atoms at one k-point, with Phonopy and no dipole–dipole correction. Imaginary modes count as real, and none as under 8 cm⁻¹. By our own approximation, each group that can turn has a weak further spring, so that its entropy tends to a free rotor's and doesn't grow without limit.", "known_errors": ["In a check against measurements, rev-vdW-DF2 met our marks for enthalpies and temperatures, but missed our mark for changes between like compounds. They're mostly halides, carbonyls, cyclopentadienyls and β-diketonates, with no amide or alkoxide. Some vibrations, single points and gases' shapes were redone after its first scores.", "On 69 measured crystals the enthalpy's mean error was 13% in rev-vdW-DF2, 13% in r²SCAN-D4, 19% in r²SCAN+rVV10 and 11% in PBE0-D4, with biases of +8%, +3%, +17% and +3%. Part of that is the measurements', as two of one compound differ by 13% on average, in the 39 that have several. In rev-vdW-DF2 the change between 92 like pairs was off by 14 kJ/mol (81% of its mean size), with the right sign in 40 of the 53 changes of 10 kJ/mol or more.", "On 29, the kelvins at which a measured pressure is reached were off by 8%, 12%, 8% and 12%, in that order of methods, and the pressures by a mean 1.0, 1.6, 1.0 and 1.7 powers of ten. For the 16 metal-organics, hypothetical packings included, log10 of the calculated pressure over the measured one averaged +1.2, +1.9, +0.1 and +2.4, and 9 M(acac)3's entropies of sublimation were 12 to 20% too high, which r²SCAN+rVV10's high enthalpies offset.", "Hypothetical packings were off by 24% in 25 enthalpies and 15% in 6 temperatures, in rev-vdW-DF2. The worst temperature, ZrBr4's, was off by -44%.", "A second DFT program, our DFT code, repeated 44 early crystals' static energies on the same structures. It differed by a mean 1.5% in r²SCAN+rVV10, but was always lower in rev-vdW-DF2: by 4 to 7% for compounds with carbon, and by up to 18% for halides.", "In small crystals, 680 eV (six tested) or finer grids (five) moved the static energies by 0.6% at most. Another 3 Å on the least vacuum and the mesh's least repeat (eleven) moved them by up to 0.3%, or 2% in SbI3. A larger cell for the vibrations moved six crystals' entropies by up to 1.6%, and their lowest optical modes by up to 7%, but in 39 whose first cell had forces of over 0.04 eV/Å it moved the entropy by up to 6%, and in 17 of those a low mode by 10 to 58%. ", "For a random 30 early molecules of over 35 atoms, a longer search of the gas's shapes, from another seed, gained at most 0.6 kJ/mol (0.3% of the static energy). "], "spin": {"net_unpaired_electrons": "0", "about": "The lowest that was found in r²SCAN, for the molecule in its starting shape. It's held in both phases, with the crystal's molecules parallel.", "others_in_kJ_per_mol_above_it": {"2": 199}}, "sublimation": [{"change": "Ti(C15H39N4Si3)(NHtBu), crystal → Ti(C15H39N4Si3)(NHtBu), gas", "static_energy_kJ_per_mol": {"rev-vdW-DF2": 138.9, "r²SCAN-D4": 118.7, "r²SCAN+rVV10": 138.1, "PBE0-D4": 115.2, "range": "23.7 kJ/mol, 19% of their mean size"}, "enthalpy_at_298_K_kJ_per_mol": {"rev-vdW-DF2": 136.3, "r²SCAN-D4": 116.1, "r²SCAN+rVV10": 135.5, "PBE0-D4": 112.6, "range": "23.7 kJ/mol, 19% of their mean size"}, "entropy_at_298_K_and_1_bar_J_per_mol_K": 237, "zero_point_change_kJ_per_mol": -1.1}], "vapour_pressure_over_the_crystal": {"°C": [25, 150, 200, 250], "log10_Pa": {"r²SCAN-D4": [-3.0, 3.0, 4.5, 5.7], "r²SCAN+rVV10": [-6.4, 0.6, 2.3], "PBE0-D4": [-2.4, 3.4, 4.9, 6.0]}, "K_at_which_it_is_133_Pa_(1_Torr)": {"rev-vdW-DF2": 469, "r²SCAN-D4": 399, "r²SCAN+rVV10": 466, "PBE0-D4": 386, "range": "83 K, 19% of their mean size"}}, "parts_of_the_first_static_energy_kJ_per_mol": {"parting_the_rigid_molecules_in_rev-vdW-DF2": 144.6, "their_relaxing_in_the_gas_in_rev-vdW-DF2": -5.6, "the_D4_term_of_r²SCAN-D4": 91.6, "the_D4_term_of_PBE0-D4": 138.9}, "in_rev-vdW-DF2": {"mean_bonds_Å": {"relaxed_crystal": {"Ti–N": 2.078}, "gas": {"Ti–N": 2.075}}, "crystal": {"density_g_per_cm3": 1.161, "short_contacts_between_molecules_Å": {"H···H": 2.08, "C···H": 2.79, "C···C": 3.56}, "lowest_optical_modes_at_Γ_cm-1": "12 32 35 37 42 44 45 46 49 51 52 56", "space_group": "Cc", "hall_symbol": "C -2yc", "cell_Å_and_degrees": [11.752, 20.2, 11.563, 90.0, 90.085, 90.0], "fractional_sites": "Ti 0.5060 0.8353 0.3521; Si 0.2415 0.8952 0.3633; Si 0.5292 0.6713 0.3497; Si 0.7417 0.9225 0.3518; N 0.5396 0.8288 0.5160; N 0.3834 0.8976 0.3179; N 0.4699 0.7453 0.3008; N 0.6575 0.8591 0.2949; N 0.4909 0.8416 0.1298; C 0.4658 0.7719 0.6902; C 0.6109 0.8620 0.7080; C 0.4124 0.8892 0.6465; C 0.4055 0.9394 0.2162; C 0.3938 0.7427 0.2001; C 0.6899 0.8315 0.1824; C 0.5074 0.8378 0.6381; C 0.4081 0.8948 0.1091; C 0.4525 0.7750 0.0965; C 0.6067 0.8573 0.0915; C 0.2144 0.8135 0.4377; C 0.1389 0.9005 0.2375; C 0.2059 0.9690 0.4567; C 0.6694 0.6873 0.4245; C 0.5631 0.6141 0.2252; C 0.4302 0.6260 0.4503; C 0.6531 0.9847 0.4327; C 0.8170 0.9698 0.2333; C 0.8536 0.8888 0.4529; H 0.6178 0.8056 0.5142; H 0.3915 0.7535 0.6419; H 0.4410 0.7782 0.7817; H 0.5331 0.7340 0.6863; H 0.6807 0.8256 0.7037; H 0.5885 0.8687 0.8000; H 0.6428 0.9096 0.6747; H 0.4378 0.9353 0.6029; H 0.3930 0.9003 0.7378; H 0.3340 0.8710 0.6054; H 0.4879 0.9655 0.2248; H 0.3403 0.9785 0.2049; H 0.3129 0.7691 0.2179; H 0.3701 0.6913 0.1772; H 0.6866 0.7766 0.1846; H 0.7776 0.8448 0.1573; H 0.3234 0.8725 0.0977; H 0.4283 0.9230 0.0292; H 0.5278 0.7453 0.0744; H 0.3965 0.7765 0.0192; H 0.6152 0.9115 0.0870; H 0.6244 0.8371 0.0039; H 0.6842 0.2766 0.3742; H 0.2904 0.7925 0.4798; H 0.6476 0.3190 0.5037; H 0.1479 0.8589 0.1766; H 0.1467 0.9469 0.1877; H 0.5513 0.3989 0.2719; H 0.2535 0.9700 0.5386; H 0.1141 0.9701 0.4773; H 0.2262 0.0150 0.4091; H 0.7204 0.7243 0.3773; H 0.6593 0.7044 0.5144; H 0.2185 0.1407 0.4270; H 0.6337 0.6337 0.1726; H 0.4905 0.6045 0.1672; H 0.0908 0.0657 0.2600; H 0.4146 0.6556 0.5287; H 0.4659 0.5778 0.4774; H 0.8472 0.1167 0.4084; H 0.5891 0.0082 0.3761; H 0.7096 0.0241 0.4655; H 0.6081 0.9623 0.5063; H 0.7563 0.9922 0.1719; H 0.8773 0.9396 0.1830; H 0.8660 0.0105 0.2730; H 0.8134 0.8648 0.5282; H 0.9093 0.9286 0.4857; H 0.4075 0.3515 0.4097"}, "gas": {"Ti(C15H39N4Si3)(NHtBu)": {"search": "The learned potential OrbMol-v2 relaxed 32 shaken starts, with any groups turned, and no other isomer tried. DFT relaxed the shape that it has in the crystal's start, and the potential's lowest. They ended within 0.3 kJ/mol.", "ligand_atoms_at_bonding_distance": "Ti has 5 N", "dipole_D": 1.77, "symmetry_within_0.3_Å": {"symmetry_number": 1, "is_chiral": true}, "lowest_modes_cm-1": "27 29 32 51 58 63 66 77 83 90 96 101", "structure_Å": "Ti 0.058 0.013 0.099; Si -2.950 0.740 1.285; Si 0.629 1.416 -2.875; Si 2.371 -2.075 1.158; N -0.398 -1.573 -0.902; N -1.250 0.386 1.500; N 0.158 1.476 -1.197; N 1.884 -0.475 0.651; N 0.968 2.013 1.422; C -1.943 -2.330 -2.674; C -0.601 -3.985 -1.363; C -2.464 -2.736 -0.255; C -0.657 0.809 2.777; C -0.119 2.798 -0.622; C 2.846 0.622 0.769; C -1.340 -2.637 -1.288; C 0.040 2.156 2.552; C 0.928 3.113 0.448; C 2.326 1.612 1.808; C -3.341 0.780 -0.561; C -3.409 2.437 1.989; C -4.018 -0.493 2.231; C 1.564 -0.174 -3.266; C 1.810 2.842 -3.259; C -0.867 1.561 -4.011; C 0.967 -2.937 2.071; C 3.812 -1.967 2.379; C 2.972 -3.118 -0.295; H 0.454 -1.692 -1.472; H -2.477 -1.368 -2.664; H -2.654 -3.118 -2.976; H -1.152 -2.276 -3.439; H 0.208 -3.945 -2.111; H -1.292 -4.791 -1.660; H -0.159 -4.247 -0.390; H -2.057 -2.893 0.756; H -3.131 -3.578 -0.497; H -3.069 -1.820 -0.243; H 0.081 0.064 3.130; H -1.407 0.905 3.588; H -1.127 2.826 -0.164; H -0.109 3.603 -1.382; H 2.970 1.142 -0.202; H 3.853 0.278 1.067; H -0.721 2.905 2.289; H 0.563 2.512 3.463; H 1.913 3.180 -0.042; H 0.731 4.086 0.945; H 2.272 1.095 2.780; H 2.994 2.492 1.925; H -3.338 1.821 -0.923; H -2.602 0.229 -1.162; H -4.336 0.357 -0.773; H -2.914 3.262 1.453; H -3.176 2.535 3.062; H -4.497 2.582 1.881; H -3.852 -1.531 1.913; H -5.089 -0.261 2.104; H -3.797 -0.435 3.310; H 2.271 -0.442 -2.463; H 0.892 -1.028 -3.439; H 2.150 -0.029 -4.189; H 2.728 2.772 -2.651; H 1.366 3.835 -3.087; H 2.112 2.801 -4.319; H -1.565 0.726 -3.842; H -0.574 1.551 -5.074; H -1.417 2.498 -3.824; H 0.791 -2.452 3.045; H 1.216 -3.994 2.264; H 0.027 -2.902 1.504; H 3.590 -1.292 3.221; H 4.753 -1.634 1.914; H 3.995 -2.969 2.800; H 2.203 -3.241 -1.071; H 3.276 -4.125 0.035; H 3.848 -2.641 -0.764"}}}, "run_times": ["r²SCAN single point on a molecule, to choose its spin, in VASP, 2 runs (77 atoms): 64 to 121 s each on 32 vCPUs (Intel Xeon).", "rev-vdW-DF2 relaxation of a crystal and its cell in VASP (154 atoms): 906 s on 16 vCPUs (AMD EPYC).", "rev-vdW-DF2 force constants of a crystal by finite differences in VASP, 4 runs (154 atoms): 4,899 to 7,044 s each on 16 vCPUs (AMD EPYC, Intel Xeon).", "phonons and free energies from the force constants, in Phonopy (154 atoms): 7 s on 4 vCPUs (Intel Xeon).", "single points on a crystal, up to r²SCAN+rVV10, in VASP (154 atoms): 1,331 s on 16 vCPUs (AMD EPYC).", "single points on a crystal, up to PBE0, in VASP (154 atoms): 7,842 s on 32 vCPUs (AMD EPYC).", "rev-vdW-DF2 single point on a molecule in its crystal's shape, in VASP (77 atoms): 214 s on 32 vCPUs (Intel Xeon).", "a search of a molecule's shapes, with the learned potential OrbMol-v2 (77 atoms): 193 s on 8 vCPUs (Intel Xeon).", "rev-vdW-DF2 relaxation of a molecule in VASP, 2 runs (77 atoms): 619 to 1,216 s each on 32 vCPUs (AMD EPYC).", "rev-vdW-DF2 force constants of a molecule by finite differences in VASP, 20 runs (77 atoms): 987 to 2,148 s each on 32 vCPUs (AMD EPYC, Intel Xeon).", "single points on a molecule, up to r²SCAN+rVV10, in VASP (77 atoms): 448 s on 32 vCPUs (Intel Xeon).", "single points on a molecule, up to PBE0, in VASP (77 atoms): 358 s on 32 vCPUs (Intel Xeon)."]}